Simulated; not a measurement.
{"material": "amorphous SiO₂/largely crystalline HfO₂ with an oxide layer of 50% Mo and 50% Ta", "family": "dipole layers between amorphous silica and largely crystalline hafnia", "design": {"dopant": "Mo", "codopant": "Ta", "share": 50}, "added_cations_1e14_per_cm2": {"Mo": 3.63, "Ta": 3.63}, "method": "Learned potentials made this structure. NEP89 quenched the two films, and PET-MAD relaxed them, and then, with every mass set to 25 u, melted the middle of the stack at 5000 K, held it at 3200 K for 4.5 ps, cooled it to 1400 K in 9 ps and then to 100 K, and relaxed it. r²SCAN at 500 eV (PAW, Γ point, dipole correction) then relaxed it for up to 12 steps, towards 0.12 eV/Å. Atoms tagged 0 stayed where the potentials put them, and those tagged 2 moved as one body. The undoped stacks' and crystalline oxides' values were calculated beforehand in the DFT code, with the same PAW files. A threshold shift is the vacuum step of a blank, which is the same stack with a layer of HfO₂, less this stack's.", "check_against_measurements": "This method missed its check: for six elements, differences between mean shifts were 0.32 V off, where 0.25 was allowed and predicting no change gives 0.44. That supports a large change's direction, and not its size. The other quantities are unchecked. No measured shift was compared for Mo.", "limits": "There is no silicon channel, gate metal or fixed charge, and the layer was put at the interface by hand. The potentials have no explicit long-range electrostatics. PET-MAD's energies favour large dipoles more than r²SCAN's do, so it probably exaggerates differences between layers. The slab's free faces can set its gap. The melt's height is fixed by an assumed volume for each oxide, which the added thickness mostly repeats.", "note": "This is one small glass. Its step scatters from glass to glass by 0.6 to 1.2 V, depending on the layer, so only the mean of many is a prediction. A state's shares are as the DFT code divides it among the atoms, and another division would give other shares.", "zero_of_the_shifts": "The blank only adds HfO₂ to HfO₂, which should shift nothing, yet its vacuum step lies 0.26 ± 0.05 V from that of the stack with no layer, for an unknown cause. So the zero of these shifts is unsure by about that much, and those from the blank were mostly more negative than the measured ones.", "threshold_shift_of_all_cells_V": {"mean": -0.344, "standard_error": 0.074, "cells": 125, "mean_from_the_stack_with_no_layer": -0.078}, "r2SCAN": {"vacuum_step_hafnia_less_silica_eV": -1.25, "slab_gap_eV": 1.83, "highest_filled_state_shares": {"O": 0.95, "Si": 0.0, "Hf": 0.04, "Mo": 0.0, "Ta": 0.0}, "lowest_empty_state_shares": {"O": 0.37, "Si": 0.0, "Hf": 0.02, "Mo": 0.59, "Ta": 0.02}, "threshold_shift_V": -0.164, "largest_force_left_eV_per_angstrom": 2.178, "dopants": {"Mo": {"effective_coordination_number": 4.42, "oxygen_bond_angstrom": 1.824, "share_of_its_oxygens_on_Si": 0.21, "share_of_its_oxygens_on_Hf": 0.53}, "Ta": {"effective_coordination_number": 5.42, "oxygen_bond_angstrom": 1.978, "share_of_its_oxygens_on_Si": 0.22, "share_of_its_oxygens_on_Hf": 0.74}}, "Si_O_Si_bridges": 43, "oxygens_on_one_Si": 10, "O_O_bonds": 0}, "structure_from_the_learned_potentials": {"cell_angstrom": [10.5, 10.5, 30.0], "elements": "O O O O O Si Si O Si Si Si O Si Si O O O Si O Si Si O O Si Si Si O O O O O Si O O O O O O O O Si O O O Si O O O O O O O O Si O O O Si Si O Si Si Si O Si O Si O O O O O Hf O O O Hf O Hf O O O O O O O Hf O O O Hf Hf O O O O Hf O O O O O O Hf Hf O Hf O Hf O O Hf O O Hf Hf O O Hf O Hf O Hf O Hf O Hf O O Hf O Hf O O Hf O O O O O O O Hf Hf O O O Mo Ta O O O O O O Mo Ta Ta Ta Mo O O O O O O O Mo O O O O O O", "tags": "101011000000111100101101001100010011001110100001010111001011010010110110211222221212112212212221212111111112222111222112211211122212121221211211111111111111111111111111111111", "positions_angstrom": [[9.21, 7.462, 10.461], [6.463, 9.793, 5.324], [6.39, 4.619, 12.796], [7.145, 3.904, 5.705], [4.098, 5.624, 13.34], [9.4, 0.728, 9.147], [5.062, 9.721, 6.162], [4.737, 3.018, 6.248], [2.286, 0.317, 6.242], [1.471, 7.931, 7.51], [6.609, 5.971, 8.597], [3.157, 4.156, 7.978], [2.134, 7.494, 10.307], [8.546, 6.032, 10.854], [1.29, 8.081, 9.071], [4.126, 3.639, 14.928], [5.326, 6.929, 8.222], [5.747, 4.28, 6.44], [9.459, 9.109, 12.523], [3.699, 2.698, 7.438], [10.092, 8.684, 11.075], [4.778, 4.235, 10.868], [3.79, 0.089, 5.606], [3.858, 5.256, 14.931], [8.681, 3.822, 6.273], [6.807, 9.943, 8.591], [9.987, 9.987, 10.058], [3.571, 8.246, 10.382], [4.597, 8.189, 6.052], [6.177, 4.528, 7.99], [0.676, 4.201, 8.617], [4.203, 2.768, 10.214], [8.748, 3.639, 7.892], [8.982, 10.395, 5.385], [9.041, 3.452, 13.398], [7.085, 5.878, 10.127], [1.889, 9.407, 6.953], [8.011, 6.479, 7.876], [9.786, 2.17, 9.801], [7.745, 0.629, 9.179], [2.151, 4.422, 9.253], [4.516, 2.015, 8.656], [8.474, 5.967, 12.466], [9.978, 0.842, 7.601], [9.97, 1.032, 5.985], [5.452, 10.163, 7.701], [8.366, 7.775, 5.562], [2.6, 3.168, 10.216], [2.732, 6.909, 7.258], [3.859, 1.046, 15.701], [0.962, 0.732, 5.377], [1.094, 8.057, 11.452], [4.613, 1.568, 11.202], [9.972, 9.516, 13.997], [9.45, 2.54, 5.626], [2.49, 1.681, 7.115], [5.361, 6.918, 11.57], [7.912, 9.303, 5.903], [5.112, 8.413, 10.93], [6.228, 8.976, 9.836], [9.066, 6.73, 6.617], [5.126, 5.354, 12.068], [4.341, 6.862, 6.913], [4.889, 5.607, 6.008], [4.723, 0.602, 12.497], [9.337, 5.275, 5.935], [9.743, 3.671, 9.172], [5.135, 9.589, 12.075], [0.046, 7.358, 6.947], [2.282, 5.863, 10.058], [9.357, 4.732, 10.325], [7.828, 9.237, 7.537], [9.56, 9.296, 23.136], [9.008, 4.037, 18.768], [3.85, 4.14, 18.951], [0.172, 0.547, 22.857], [6.891, 7.546, 24.227], [5.74, 2.296, 24.666], [4.3, 2.295, 23.147], [2.932, 9.288, 24.609], [9.48, 8.653, 20.893], [0.487, 5.797, 24.672], [9.353, 0.441, 19.666], [5.74, 5.8, 24.666], [2.192, 8.783, 16.662], [9.173, 2.53, 20.942], [6.892, 4.047, 24.232], [2.93, 5.791, 24.62], [4.309, 8.904, 20.698], [0.173, 4.045, 22.86], [9.557, 2.297, 23.139], [0.028, 5.718, 19.288], [2.894, 0.545, 22.661], [5.42, 4.045, 22.85], [2.931, 2.287, 24.625], [10.455, 6.366, 16.97], [9.558, 5.797, 23.135], [3.915, 2.38, 21.016], [0.488, 2.294, 24.676], [7.024, 1.327, 16.087], [6.853, 5.941, 21.052], [1.796, 9.385, 20.607], [7.185, 9.84, 18.084], [5.22, 2.508, 19.347], [7.555, 3.158, 17.352], [6.544, 2.516, 21.077], [0.106, 9.314, 19.354], [5.421, 7.543, 22.841], [4.303, 5.793, 23.146], [2.897, 7.533, 22.661], [8.179, 2.3, 24.604], [2.667, 7.376, 20.46], [3.622, 6.986, 18.744], [6.234, 7.458, 19.072], [1.64, 7.542, 24.246], [1.638, 4.042, 24.252], [8.148, 4.046, 22.647], [6.994, 3.701, 15.177], [4.965, 5.678, 18.211], [8.147, 0.551, 22.647], [6.888, 0.547, 24.23], [3.894, 5.749, 21.077], [2.562, 0.791, 20.492], [8.179, 9.297, 24.597], [2.6, 4.121, 20.546], [9.274, 1.78, 17.315], [7.582, 0.784, 20.582], [2.895, 4.034, 22.668], [0.489, 9.294, 24.673], [4.304, 9.293, 23.138], [9.297, 5.765, 20.931], [1.64, 0.543, 24.248], [1.053, 4.004, 18.984], [0.176, 7.547, 22.852], [7.748, 4.122, 20.594], [5.74, 9.296, 24.66], [8.18, 5.8, 24.599], [1.322, 2.257, 20.73], [8.15, 7.544, 22.645], [4.443, 9.51, 17.896], [8.768, 6.986, 18.754], [5.418, 0.547, 22.845], [10.3, 2.297, 19.233], [2.785, 0.215, 17.279], [2.362, 6.032, 15.238], [1.678, 2.781, 13.832], [5.622, 1.339, 13.624], [1.97, 1.22, 14.332], [7.862, 7.414, 20.552], [3.556, 1.338, 18.732], [9.862, 9.368, 17.428], [3.229, 0.486, 13.171], [5.612, 0.436, 19.884], [7.24, 1.926, 18.836], [4.674, 5.8, 16.222], [8.43, 6.623, 16.835], [1.264, 7.36, 15.989], [8.446, 0.044, 16.901], [5.404, 2.22, 15.362], [7.972, 4.663, 13.821], [0.592, 0.189, 13.695], [7.019, 9.172, 20.726], [1.01, 7.488, 19.06], [6.36, 4.3, 19.093], [1.415, 1.122, 16.046], [8.878, 10.066, 15.025], [1.24, 0.53, 18.716], [5.486, 9.168, 19.275], [1.403, 5.76, 20.802], [8.76, 5.736, 15.141], [0.282, 8.204, 14.654], [5.451, 2.888, 17.214], [7.182, 5.42, 17.149], [7.624, 7.981, 16.28]]}, "structure_after_r2SCAN": {"cell_angstrom": [10.5, 10.5, 30.0], "elements": "O O O O O Si Si O Si Si Si O Si Si O O O Si O Si Si O O Si Si Si O O O O O Si O O O O O O O O Si O O O Si O O O O O O O O Si O O O Si Si O Si Si Si O Si O Si O O O O O Hf O O O Hf O Hf O O O O O O O Hf O O O Hf Hf O O O O Hf O O O O O O Hf Hf O Hf O Hf O O Hf O O Hf Hf O O Hf O Hf O Hf O Hf O Hf O O Hf O Hf O O Hf O O O O O O O Hf Hf O O O Mo Ta O O O O O O Mo Ta Ta Ta Mo O O O O O O O Mo O O O O O O", "tags": "101011000000111100101101001100010011001110100001010111001011010010110110211222221212112212212221212111111112222111222112211211122212121221211211111111111111111111111111111111", "positions_angstrom": [[9.246, 7.454, 10.437], [6.463, 9.793, 5.324], [6.306, 4.549, 12.619], [7.145, 3.904, 5.705], [3.956, 5.397, 13.142], [9.41, 0.72, 9.15], [5.062, 9.721, 6.162], [4.737, 3.018, 6.248], [2.286, 0.317, 6.242], [1.471, 7.931, 7.51], [6.609, 5.971, 8.597], [3.157, 4.156, 7.978], [2.136, 7.451, 10.264], [8.562, 6.036, 10.807], [1.248, 8.044, 9.063], [3.977, 3.276, 14.646], [5.326, 6.929, 8.222], [5.747, 4.28, 6.44], [9.568, 9.059, 12.51], [3.699, 2.698, 7.438], [10.149, 8.665, 11.046], [4.766, 4.267, 10.658], [3.79, 0.089, 5.606], [3.784, 4.924, 14.71], [8.681, 3.822, 6.273], [6.807, 9.943, 8.591], [10.016, 9.979, 10.043], [3.568, 8.2, 10.206], [4.597, 8.189, 6.052], [6.177, 4.528, 7.99], [0.676, 4.201, 8.617], [4.225, 2.769, 10.14], [8.748, 3.639, 7.892], [8.982, 10.395, 5.385], [8.86, 3.187, 12.826], [7.08, 5.914, 10.124], [1.889, 9.407, 6.953], [8.011, 6.479, 7.876], [9.799, 2.162, 9.796], [7.754, 0.619, 9.181], [2.15, 4.382, 9.259], [4.516, 2.015, 8.656], [8.45, 5.902, 12.409], [9.978, 0.842, 7.601], [9.97, 1.032, 5.985], [5.452, 10.163, 7.701], [8.366, 7.775, 5.562], [2.604, 3.112, 10.204], [2.732, 6.909, 7.258], [4.018, 0.694, 15.355], [0.962, 0.732, 5.377], [1.145, 8.029, 11.43], [4.858, 1.591, 11.023], [10.13, 9.268, 14.011], [9.45, 2.54, 5.626], [2.49, 1.681, 7.115], [5.275, 6.886, 11.512], [7.912, 9.303, 5.903], [5.069, 8.369, 10.834], [6.237, 8.953, 9.814], [9.066, 6.73, 6.617], [5.046, 5.306, 11.919], [4.341, 6.862, 6.913], [4.889, 5.607, 6.008], [4.759, 0.598, 12.287], [9.337, 5.275, 5.935], [9.748, 3.656, 9.161], [4.978, 9.526, 11.974], [0.046, 7.358, 6.947], [2.281, 5.822, 10.055], [9.35, 4.735, 10.28], [7.828, 9.237, 7.537], [9.733, 8.917, 22.683], [9.124, 3.73, 18.402], [3.96, 3.753, 18.564], [0.345, 0.167, 22.404], [7.064, 7.166, 23.774], [5.913, 1.916, 24.214], [4.473, 1.915, 22.694], [3.105, 8.908, 24.156], [9.651, 8.368, 20.448], [0.66, 5.417, 24.22], [9.307, 0.032, 18.873], [5.913, 5.42, 24.214], [2.238, 8.681, 16.315], [9.326, 2.033, 20.46], [7.065, 3.667, 23.78], [3.103, 5.411, 24.168], [4.464, 8.561, 20.294], [0.346, 3.665, 22.407], [9.73, 1.917, 22.686], [0.123, 5.368, 18.789], [3.068, 0.165, 22.209], [5.593, 3.665, 22.398], [3.104, 1.907, 24.172], [10.409, 5.845, 16.648], [9.731, 5.417, 22.682], [4.057, 2.019, 20.607], [0.661, 1.914, 24.223], [7.067, 0.995, 15.825], [6.994, 5.554, 20.664], [1.934, 8.989, 20.092], [7.136, 9.376, 17.677], [5.356, 2.127, 18.962], [7.675, 2.901, 16.966], [6.726, 2.131, 20.636], [0.221, 8.96, 18.886], [5.594, 7.163, 22.388], [4.476, 5.413, 22.693], [3.07, 7.153, 22.208], [8.352, 1.92, 24.152], [2.883, 7.055, 19.967], [3.719, 6.603, 18.243], [6.299, 7.054, 18.72], [1.813, 7.162, 23.793], [1.811, 3.662, 23.799], [8.321, 3.667, 22.195], [7.018, 3.371, 14.87], [5.096, 5.283, 17.841], [8.32, 0.171, 22.194], [7.062, 0.167, 23.777], [4.053, 5.397, 20.61], [2.697, 0.428, 20.102], [8.352, 8.917, 24.144], [2.715, 3.788, 20.12], [9.434, 1.639, 16.857], [7.712, 0.4, 20.151], [3.068, 3.654, 22.215], [0.662, 8.914, 24.221], [4.478, 8.913, 22.686], [9.454, 5.416, 20.495], [1.813, 0.163, 23.795], [1.164, 3.652, 18.55], [0.349, 7.167, 22.399], [7.913, 3.768, 20.188], [5.913, 8.917, 24.207], [8.353, 5.42, 24.146], [1.473, 1.922, 20.311], [8.323, 7.164, 22.192], [4.474, 9.169, 17.542], [8.829, 6.678, 18.372], [5.591, 0.167, 22.392], [10.476, 1.973, 18.759], [2.887, 0.007, 16.88], [2.373, 5.78, 15.189], [1.161, 2.688, 13.546], [5.823, 1.146, 13.36], [1.993, 1.317, 14.139], [7.953, 7.048, 20.149], [3.682, 0.986, 18.382], [9.893, 8.922, 17.029], [3.216, 0.842, 12.804], [5.738, 0.082, 19.514], [7.373, 1.485, 18.334], [4.784, 5.418, 15.874], [8.487, 6.276, 16.45], [1.308, 7.111, 16.022], [8.543, -0.139, 16.785], [5.491, 1.924, 15.087], [7.935, 4.393, 13.492], [0.909, -0.191, 13.861], [7.166, 8.802, 20.326], [1.169, 7.165, 18.276], [6.513, 3.907, 18.74], [1.694, 1.355, 15.907], [9.003, 9.955, 14.919], [1.292, 0.237, 18.34], [5.642, 8.831, 18.795], [1.552, 5.51, 20.23], [8.851, 5.206, 14.881], [0.262, 7.842, 14.623], [5.543, 2.665, 16.887], [7.214, 5.105, 16.816], [7.723, 7.583, 15.742]]}, "run_times": ["melt and quench of 2 cells with the learned potential PET-MAD, 64 runs (174 atoms): 3,138 to 5,772 s each on 4 vCPUs (AMD EPYC, Intel Xeon).", "r²SCAN relaxation, 128 runs (174 atoms): 139 to 947 s each on 16 vCPUs (AMD EPYC, Intel Xeon).", "HSE06 single point, 4 runs (174 atoms): 534 to 1,585 s each on 16 vCPUs (AMD EPYC, Intel Xeon)."]}